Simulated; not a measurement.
{"formula": "Ba2In2O5", "space_group": "P4/mmm", "property": "Seebeck coefficient against doping and temperature", "of": {"carriers": "holes"}, "method": {"name": "Boltzmann equation at a constant relaxation time, on HSE06's bands with spin–orbit coupling, as our own script fitted them to its levels and r²SCAN's", "program": "The DFT code and BoltzTraP2 26.3.1", "known_error": "In our tests on 16 doped crystals with gaps under 1 eV in r²SCAN, it missed 66 measured coefficients by 20 μV/K in the median, and nine in ten by under 70. Our checks add no k-points between the lines that a note describes, so a value can occasionally be off by several times what they show, above all where many bands cross near an edge, as in a supercell."}, "notes": ["Each mass is that of one parabolic band with as many holes and the same conductivity or Seebeck coefficient.", "While one sign of carrier conducts, the coefficient depends on how the relaxation time changes with energy, and not on its length. The second set of values has scattering in proportion to the density of states, which in doped crystals missed measurements by more, nearly always falling short, and sometimes had the wrong sign.", "The highest power factor is sought among the dopings of 10¹⁷ to 10²¹ per cm³ that give the coefficient the carriers' own sign, and leave the Fermi level within 0.5 eV of the gap.", "Doping only moves the Fermi level in the static crystal's bands, which is crude at 10²¹ per cm³. Phonon drag and polarons are left out, and whether the crystal can be so doped or so heated isn't calculated.", "The remaining notes are on the crystal's structure and ground state.", "The gap of an oxide of Zn, Cd, In or tetravalent Sn in r²SCAN is often half the real one."], "caution": "Some of these results are doubtful; see the notes after them.", "values": {"net_doping_per_cm3": [1e+18, 1e+19, 1e+20, 1e+21], "seebeck_coefficient_microvolt_per_K": {"300 K": [584, 386, 193, 50], "600 K": [655, 456, 260, 84], "900 K": [696, 498, 301, 115]}, "seebeck_coefficient_with_scattering_by_density_of_states_microvolt_per_K": {"300 K": [557, 360, 174, 47], "600 K": [637, 438, 243, 68], "900 K": [670, 476, 278, 82]}, "seebeck_coefficient_by_axis_microvolt_per_K": {"a": {"300 K": [584, 386, 193, 50], "600 K": [655, 456, 260, 84], "900 K": [696, 498, 301, 115]}, "c": {"300 K": [null, null, null, null], "600 K": [null, null, null, null], "900 K": [null, null, null, null]}}, "conductivity_over_relaxation_time_1e18_per_ohm_m_s": {"300 K": [0.036, 0.36, 3.6, 36], "600 K": [0.036, 0.36, 3.6, 36], "900 K": [0.035, 0.35, 3.5, 34]}, "conductivity_over_relaxation_time_by_axis_1e18_per_ohm_m_s": {"a": {"300 K": [0.054, 0.54, 5.4, 54], "600 K": [0.053, 0.53, 5.3, 54], "900 K": [0.053, 0.53, 5.3, 51]}, "c": {"300 K": [null, null, null, null], "600 K": [null, null, null, null], "900 K": [null, null, null, null]}}, "undoped_seebeck_coefficient_microvolt_per_K": {"900 K": -375}, "undoped_seebeck_coefficient_with_scattering_by_density_of_states_microvolt_per_K": {"900 K": -793}, "undoped_seebeck_coefficient_by_axis_microvolt_per_K": {"a": {"900 K": -272}, "c": {"900 K": -883}}, "undoped_conductivity_over_relaxation_time_1e18_per_ohm_m_s": {"900 K": 0.00097}, "undoped_conductivity_over_relaxation_time_by_axis_1e18_per_ohm_m_s": {"a": {"900 K": 0.0012}, "c": {"900 K": 0.00049}}, "undoped_carriers_of_each_sign_per_cm3": {"900 K": 7100000000000000.0}, "fermi_level_below_the_valence_band_top_eV": {"300 K": [-0.11, -0.05, 0.02, 0.2], "600 K": [-0.28, -0.16, -0.03, 0.19], "900 K": [-0.45, -0.27, -0.09, 0.18]}, "conductivity_mass_in_electron_masses": {"300 K": [0.79, 0.79, 0.78, 0.79], "600 K": [0.79, 0.79, 0.79, 0.79], "900 K": [0.8, 0.8, 0.8, 0.83]}, "seebeck_mass_in_electron_masses": {"300 K": [2.0, 2.0, 1.9, 1.7], "600 K": [1.7, 1.7, 1.7, 1.5], "900 K": [1.6, 1.6, 1.6, 1.4]}, "highest_power_factor_over_relaxation_time_1e10_W_per_m_K2_s": {"300 K": 14, "600 K": 31, "900 K": 49}, "doping_at_that_power_factor_per_cm3": {"300 K": 1e+20, "600 K": 4e+20, "900 K": 6e+20}, "seebeck_coefficient_at_that_power_factor_microvolt_per_K": {"300 K": 161, "600 K": 153, "900 K": 158}, "gap_of_these_bands_eV": 1.45}, "structure": {"cell": {"a": 4.212, "c": 8.351}, "sites": [["Ba", "1a", 0, 0, 0], ["Ba", "1b", 0, 0, 0.5], ["In", "2h", 0.5, 0.5, 0.2465], ["O", "1c", 0.5, 0.5, 0], ["O", "4i", 0, 0.5, 0.2838]], "relaxed_in": "r²SCAN", "starting_structure": "a calculated one from the Open Quantum Materials Database"}, "ground_state": {"method": "r²SCAN", "program": "dft", "energy_above_hull_meV_per_atom": 44, "magnetic_order": "none"}, "notes_on_the_results": {"notes": ["The bands are r²SCAN's, corrected by a fit to HSE06's own levels at 54 k-points. Near the edges the fit misses a point that is left out of it by about 9 meV, on average.", "The bands have a gap of 1.45 eV, against a gap of 0.72 eV in r²SCAN with spin–orbit coupling.", "Within 0.3 eV of their top, the valence bands have maxima at M (one valley) and at A (one valley, 0.03 eV lower). Valleys with a barrier of under 15 meV between them count as one. Where two bands cross, the interpolation can make the crossing look like a valley.", "The sums count the calculated bands' states within 1.2 eV of the band edges, with BoltzTraP2's limit on the Fermi function's argument (fd._FD_XMAX) set to 60. For the second set, our script finds the mean squared velocity at each energy in bins of 0.005 meV, on up to eight randomly shifted k-meshes.", "BoltzTraP2 interpolated the bands from 299 k-points that symmetry leaves distinct, and misses further points near the edges by about 1 meV. The crystal's lattice planes lie up to 8.4 Å apart, so each k-point near a band edge was put on a line of 12 across the zone, at right angles to those planes. As a check, the sums were repeated with lines of half as many, and with a Fourier series that is smoother from one line to the next, each time with other random shifts. That changes the given tables of Seebeck coefficients and conductivities by 1% or less, with a coefficient's size taken as at least 86 μV/K and at most 500. Any that it changes by over 5%, or doesn't give, is null, as is an axis's coefficient wherever its conductivity is. So is any mass or power factor that rests on one, or itself changes by over 10%, or whose best doping isn't settled. The values along an axis are null wherever it conducts under 2% as well as the best, since the fit's errors of a few meV can exceed the bands' own dispersion along it.", "The undoped values hang on the gap, and the coefficient above all on the assumption that electrons and holes have the same relaxation time. At 900 K they hold only for a perfect crystal, since a real one's defects can outnumber so few carriers. At 300 and 600 K so few carriers cross the gap that they aren't given.", "The values without an axis are for grains of all orientations side by side. It can conduct under 5% as well along c as it does at best, so the coefficient there is of little use, and a few carriers of the other sign can set it.", "The remaining notes are on the crystal's structure and ground state.", "Another structure of this formula, one from the Materials Project in space group Ima2, lies 43 meV per atom below the crystal."]}, "run_times": {"this_property": ["r²SCAN+SOC single point with band energies, 5 runs (9 atoms, 128 k-points): from 6 s (bands at 12 k-points) to 14 s (bands at 93 k-points) on 16 vCPUs, summing to 47 s.", "Gaussian-process model of a hybrid's correction to the bands, 4 runs: 1 to 2 s each on 4 vCPUs (AMD EPYC), summing to 5 s.", "HSE06+SOC single point with band energies, 3 runs (9 atoms, 75 k-points, light settings): from 52 s (bands at 12 k-points) to 61 s (bands at 18 k-points) on 16 vCPUs, summing to 2.8 min.", "r²SCAN+SOC single point with band energies (9 atoms, 128 k-points, bands at 143 k-points): 21 s on 16 vCPUs (Intel Xeon).", "BoltzTraP2, band interpolation and Boltzmann transport, 3 runs (9 atoms, 7 bands): from 11 s to 11 s (both of those: 299 irreducible k-points) on 4 vCPUs (AMD EPYC), summing to 33 s.", "BoltzTraP2, band interpolation and search for valleys (9 atoms, 7 bands, 162 irreducible k-points): 3 s on 4 vCPUs (AMD EPYC).", "Together these used 66 vCPU-minutes."]}}